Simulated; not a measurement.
{"formula": "Y2B4C", "space_group": "Immm", "property": "orbital make-up of the electronic states", "method": {"name": "r²SCAN, with Löwdin's projections of the states", "program": "our DFT code", "known_error": "In our tests on 61 crystals, our DFT code and VASP agreed within 0.05 eV on a centre and 1 point on a share nine times in ten, but another choice of orbitals often changes a share by 10 to 60% of itself, and typically moves a centre by 0.1 eV, or by 0.3 for an early metal's d and 0.7 for a metal's p."}, "notes": ["Our DFT code projects the states on free atoms' orbitals, made orthogonal by Löwdin's method, and our own script averages over energy, so counts and shares are approximate.", "A shell's centre is the mean energy of the middle 80% of its filled states, over all its element's atoms, and its marks are the means around their 10% and 90% points. Its count includes its share of the bonds, so a formally empty shell has one too.", "Energies are from the Fermi level, and states are counted down to −17 eV. A shell may have gaps between its marks, so its centre is a mean and needn't be a level. Weight in a distant band can pull a mark far out, and the centre too.", "Densities of states are of both spins, and are converged to about 5%, except beside narrow peaks and in dips. Those at the Fermi level are averaged over about 0.1 eV, so beside a steep edge they take in its tail.", "The rest of the states lies in shells that aren't named, such as most elements' outer s, or in no orbital, as between the atoms. Most metals' empty p shells aren't projected on, so their neighbours' counts and shares take in part of that weight.", "The d shell of Y is wide enough to take in part of the neighbours' states, so its weight in the filled states and at the Fermi level can be too high."], "structure": {"cell": {"a": 3.282, "b": 6.583, "c": 7.549}, "sites": [["Y", "4i", 0, 0, 0.2336], ["B", "4g", 0, 0.3661, 0], ["B", "4h", 0, 0.2735, 0.5], ["C", "2b", 0, 0.5, 0.5]], "relaxed_in": "r²SCAN", "starting_structure": "a calculated one, made by putting other elements into a structure from the Materials Project or the Crystallography Open Database and relaxing it with the learned potential PET-OMat"}, "values": {"filled_shells": {"Y 4d": {"electrons_per_atom": 1.9, "centre_eV": -3.36, "lower_mark_eV": -10.0, "upper_mark_eV": -0.6}, "B 2p": {"electrons_per_atom": 2.4, "centre_eV": -3.95, "lower_mark_eV": -8.7, "upper_mark_eV": -1.3}, "C 2p": {"electrons_per_atom": 3.3, "centre_eV": -4.68, "lower_mark_eV": -9.4, "upper_mark_eV": -1.1}}, "states_at_the_fermi_level_per_eV_per_atom": 0.22, "mean_states_per_eV_per_atom_in_ranges_from_the_fermi_level": {"−1.5 to 0 eV": 0.26, "−0.3 to 0 eV": 0.22, "0 to 0.3 eV": 0.18, "0 to 1.5 eV": 0.17}, "shares_at_the_fermi_level_percent": {"Y 4d": 49, "B 2p": 36, "C 2p": 10, "the rest": 5}, "states_at_the_fermi_level_per_eV_per_atom_of_its_element": {"Y 4d": 0.38, "B 2p": 0.14, "C 2p": 0.15}}, "ground_state": {"method": "r²SCAN", "program": "our DFT code", "energy_above_hull_meV_per_atom": 0, "magnetic_order": "none"}, "notes_on_the_results": {"notes": ["Within 1.5 eV of the Fermi level the density of states, per eV and atom and averaged over about 0.1 eV, is highest (0.34) at −0.90 eV. Within 1.5 eV of the Fermi level it is lowest (0.13) at +0.45 eV."]}, "run_times": {"this_property": ["Our DFT code, r²SCAN single point with density of states (7 atoms, 12×12×12 k-mesh, 22×22×22 k-mesh for the density of states): 20 s on 16 vCPUs (AMD EPYC)."]}}